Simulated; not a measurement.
{"formula": "CsCdPO4", "space_group": "P2_1", "property": "relaxed structure and formation energy", "method": {"name": "r²SCAN", "program": "dft", "known_error": "On oxides and halides in our tests, it missed measured formation enthalpies by 0.07 eV per atom and volumes by 1% on average. Its competing phases and elements may have used any of our builds. Put on one zero, their energies agreed within 0.13 meV per atom in nine of ten, but about one magnetic run in fifty ended in another state."}, "notes": ["A learned potential took the relaxation's first steps, and DFT finished it. No distortion of lower symmetry was looked for, except any that an order of spins or orbitals brings, so the crystal may be unstable against one.", "The hull is built from a list of measured and predicted phases of these elements, in the same method. Most of those were relaxed by a learned potential and then loosely by DFT, which in a few left the potential's cell as it was.", "A label such as Cs1 counts that element's sites, in the structure's order.", "The formation energy is relative to bcc Cs, hcp Cd, black P (measured enthalpies usually start from red P or else from white P, which lies higher) and O₂ molecules.", "Our list of phases has no other structure of this formula, so none was compared.", "The gap in r²SCAN is typically 20 to 30% too narrow, by our tests."], "values": {"formation_energy_eV_per_atom": -2.204, "energy_above_hull_meV_per_atom": 0, "cohesive_energy_eV_per_atom": 4.56, "band_gap_eV": 3.59, "gap_is_direct": false, "least_direct_gap_eV": 3.62, "density_g_per_cm3": 4.57, "volume_Å3_per_atom": 17.66, "magnetic_order": "none", "dimensions_of_bonding": 3, "is_polar": true, "nearest_neighbours_Å": {"P–O": 1.54, "Cd–O": 2.16, "Cs–O": 2.93}, "neighbours": {"Cs1": "11 O at 3.10 to 3.85 Å and 4 Cd at 3.84 to 4.07 Å [2 more O at 4.05 to 4.13 Å]", "Cs2": "8 O at 2.93 to 3.26 Å [1 more O at 3.72 Å]", "Cd1": "4 O (2 at 2.16 and 2 at 2.19 Å) [CdO₄ tetrahedron, angles 100 to 120°]", "Cd2": "5 O (4 at 2.17 to 2.25 and 1 at 2.54 Å) [distorted CdO₅ square pyramid]", "P1 and P2": "4 O at 1.54 to 1.56 Å", "O1, O2, O3, O5, O6 and O7": "1 P at 1.54 to 1.55 Å, 1 Cd at 2.16 to 2.25 Å (P–O–Cd 103 to 130°) and 2 Cs at 2.93 to 3.33 Å", "O4": "1 P at 1.55 Å, 1 Cd at 2.17 Å (P–O–Cd 127°) and 4 Cs (1 at 3.18 and 3 at 3.72 to 3.85 Å)", "O8": "1 P at 1.56 Å, 2 Cd at 2.19 and 2.54 Å and 1 Cs at 3.12 Å"}, "shortest_distances_of_other_pairs_Å": {"Cs–P": 3.68}, "lowest_mixture_of_other_formulas": [{"formula": "Cs2CdP2O7", "space_group": "Pnma", "share_of_atoms": 0.857, "formation_energy_eV_per_atom": -2.329, "structure_is_from": "the Materials Project"}, {"formula": "CdO", "space_group": "Fm-3m", "share_of_atoms": 0.143, "formation_energy_eV_per_atom": -1.257, "structure_is_from": "the Materials Project"}], "energy_above_that_mixture_meV_per_atom": -28}, "measured": ["Measured at 100 K: a = 9.059 Å, b = 5.641 Å, c = 9.463 Å and β = 90.24° (Shen et al., Journal of Materials Chemistry C, 2017; COD 7236976). The relaxed volume is 2.2% larger. In the measured cell, the relaxed fractional coordinates put every atom within 0.04 Å of its measured place.", "Measured: volume 17.27 Å³/atom (100 K, diffraction)."], "structure": {"cell": {"a": 9.136, "b": 5.669, "c": 9.546, "beta": 90.18}, "sites": [["Cs", "2a", 0.1807, 0, 0.4847], ["Cs", "2a", 0.3219, 0.9569, 0.9844], ["Cd", "2a", 0.0949, 0.4502, 0.1628], ["Cd", "2a", 0.4272, 0.5101, 0.6584], ["P", "2a", 0.1019, 0.4498, 0.8109], ["P", "2a", 0.4159, 0.4709, 0.3068], ["O", "2a", 0.0486, 0.0736, 0.1833], ["O", "2a", 0.079, 0.1863, 0.774], ["O", "2a", 0.1826, 0.4722, 0.9528], ["O", "2a", 0.1954, 0.5659, 0.6951], ["O", "2a", 0.2512, 0.5163, 0.3322], ["O", "2a", 0.4375, 0.2558, 0.2095], ["O", "2a", 0.4887, 0.6892, 0.2418], ["O", "2a", 0.4911, 0.3994, 0.4472]], "relaxed_in": "r²SCAN", "before_relaxation": {"source": "a measured one from the Crystallography Open Database", "space_group": "P2_1", "cell": {"a": 9.059, "b": 5.641, "c": 9.463, "beta": 90.24}, "sites": [["Cs", "2a", 0.1773, 0, 0.4864], ["Cs", "2a", 0.3225, 0.9588, 0.9859], ["Cd", "2a", 0.0964, 0.4508, 0.1633], ["Cd", "2a", 0.4263, 0.5112, 0.6587], ["P", "2a", 0.1014, 0.4517, 0.8111], ["P", "2a", 0.4176, 0.4751, 0.3071], ["O", "2a", 0.0509, 0.0786, 0.1841], ["O", "2a", 0.0787, 0.1875, 0.7752], ["O", "2a", 0.1844, 0.4756, 0.954], ["O", "2a", 0.1948, 0.5637, 0.6932], ["O", "2a", 0.2524, 0.5204, 0.3328], ["O", "2a", 0.4394, 0.2581, 0.2102], ["O", "2a", 0.4911, 0.6924, 0.2402], ["O", "2a", 0.494, 0.405, 0.4475]]}}, "notes_on_the_results": {"notes": ["Through its 4 O, Cd1 shares corners with 4 P. Through its 5 O, Cd2 shares an edge with 1 P, and corners with 2 Cd (Cd–O–Cd 134°) and 3 P. Through its 4 O, P1 shares corners with 4 Cd. Through its 4 O, P2 shares an edge with 1 Cd, and corners with 3 Cd. That count leaves out Cs.", "The relaxed crystal is itself among the listed phases, and the Materials Project or the COD lists a sample in its space group.", "No moments survive from a start with parallel spins.", "The band gap is indirect, from the zone-boundary point k = (0.5, 0, −0.5) to Γ. The least direct gap lies at Γ. Here k is in the reciprocal axes of the conventional cell."]}, "run_times": {"relaxation_and_ground_state": ["The learned potential PET-MAD, first guess at the structure, which DFT may not use (28 atoms): 17 s on 4 vCPUs (AMD EPYC).", "r²SCAN single point, 2 runs (28 atoms): 29 s (24 k-points, spin-polarised) and 40 s (80 k-points) on 16 vCPUs.", "r²SCAN relaxation (28 atoms, 24 k-points, 5 steps): 16 s on 16 vCPUs (AMD EPYC).", "r²SCAN single point with band energies, 3 runs (28 atoms, 24 k-points): from 14 s (bands at 10 k-points) to 33 s (bands at 72 k-points) on 16 vCPUs (AMD EPYC), summing to 65 s.", "Together these used 41 vCPU-minutes."]}}